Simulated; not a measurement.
{"formula": "ScPuI4", "space_group": "P2/m", "property": "altermagnetism and spin splitting", "method": {"name": "r²SCAN+rVV10", "program": "dft", "known_error": "Its classing of a given order agreed with a second analysis for all 137 antiferromagnets in our tests, so it is as sure as the calculated order and structure."}, "notes": ["These values belong to the calculated collinear order, which may well not be the real one, and another order would have others.", "The values leave out spin–orbit coupling.", "The remaining notes are on the crystal's structure and ground state.", "A partly filled 5f shell has several states in r²SCAN, and a calculation can end in one that is up to 0.1 eV per atom above the lowest, with another gap and another ranking of the magnetic orders. In our tests, r²SCAN's volumes for metals with moments on plutonium ran from 6% too small to 10% too large.", "The moments on plutonium are the spins alone, without the orbital moment, which opposes the spin and is usually as large or larger. The real moments on plutonium, and their order, may be quite different, and in many such metals they vanish. With five 5f electrons plutonium's real moment is about 1 μB at most, and with six it is zero, so a larger spin here doesn't mean a larger real moment.", "DFT can miss strong correlation in the 5f bands of plutonium, so the real states at the Fermi level may be quite different.", "Without a U, r²SCAN+rVV10 can turn an insulating oxide or halide with moments into a metal.", "r²SCAN+rVV10 can give a metal moments that are too large, or that the real one lacks, and can choose the wrong order."], "caution": "The crystal's structure or ground state is in some doubt; see the notes after the results.", "values": {"is_altermagnet": false, "largest_spin_moment_within_a_sphere_μB": 5.43}, "structure": {"cell": {"a": 7.263, "b": 4.195, "c": 7.592, "beta": 107.51}, "sites": [["Sc", "1a", 0, 0, 0], ["Pu", "1e", 0.5, 0.5, 0], ["I", "2m", 0.2326, 0, 0.7338], ["I", "2n", 0.2301, 0.5, 0.2524]], "relaxed_in": "r²SCAN+rVV10", "starting_structure": "a calculated one from the Alexandria database"}, "ground_state": {"method": "r²SCAN+rVV10", "program": "dft", "energy_above_hull_meV_per_atom": 32, "magnetic_order": "antiferromagnetic", "kind_of_order_is_decided_in_this_method": false}, "notes_on_the_results": {"notes": ["In the calculated order, spins are parallel out to 7.27 Å, and opposed in all of the Pu–Pu pairs at 7.59 Å and in all of the Sc–Sc pairs at 7.59 Å. The real crystal's pattern can be another.", "It isn't an altermagnet, since a translation takes one spin's atoms to the other's, which makes the two spins' bands the same at every k-point. None of the orders that were searched is one.", "The remaining notes are on the crystal's structure and ground state.", "The magnetic order is undecided, since the lowest states are too close to rank with confidence.", "Spin–orbit coupling takes the ground state's density of states at the Fermi level from 0.36 to 0.52 per eV per atom. So large a change may come from a sharp peak, and is then unreliable."]}}